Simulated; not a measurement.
{"material": "P4/mmm CuAu(101) on P2₁/m ZrSe₃(001)", "family": "metals on semiconductors and insulators", "design": {"substrate": "ZrSe3", "film": "CuAu", "fit": 1}, "method": "One abrupt interface between two stoichiometric slabs in vacuum, at 0 K, with the film strained to the substrate. Indices are on the axes of each space group's standard setting. Each crystal was relaxed beforehand in r²SCAN+rVV10 in VASP. The learned potential PET-MAD ranked its faces and endings, and with D3 chose the arrangement, and but for magnetic metals and some other magnets set the film's thinning and inner displacements and each slab's far face, which DFT holds as they are. r²SCAN+rVV10 in our DFT code (PAW, 480 eV, dipole correction) relaxed up to 6 Å on each side of the interface, and the same atoms of each slab alone, for up to three pairs of endings. The values are those of the pair with the highest work of separation less the cost of its two cuts, which is the potential's less what the bare slabs gain in DFT. Band edges are those of the unstrained bulk crystals in HSE06, plus any spin–orbit shift from r²SCAN in VASP, lined up by the atoms' potentials in each slab's middle, and followed to the interface along any field there.", "check_against_measurements": {"summary": "The barriers were compared with published measurements on 249 pairs, whatever face was measured and with a pair's two barriers related by its measured gap, and were 0.45 eV off for electrons and 0.53 for holes (root mean square), with the largest misses on wide gaps. Their differences between two substrates under one metal beat predicting none, though for electrons only narrowly without the gaps of over 5 eV, but those between two metals on one substrate didn't: they were 0.44 eV off against 0.38, though 70% of those measured at 0.2 eV or more had the right sign. The works were compared with those of 62 pairs, mostly from liquid drops on ceramics or glass and then raised by 28% (the median by which the solid metals' calculated surface energies exceed their liquids' measured surface tensions), and were 0.76 J/m² too high on average, most of all on nitrides, SiC and diamond, and their differences were worse than predicting none (1.04 against 0.54 J/m²). The dipole is unchecked. Where two metals' barriers were calculated to differ by 0.65 eV or more, the measured difference was typically a third of that, so a ranking of metals is the calculation's, and may not hold in real contacts. The 25 electron barriers that were calculated at 0.6 eV or less, with 1.5 eV or more for holes, were 0.5 eV too low on average. About a fifth of the library was added after this comparison: most of its magnets, ordered alloys and semimetals, every crystal of over 24 atoms, and those with Pr, Nd or a noble gas. Eleven electron barriers with those metals, seven of them Cr's, were then 0.77 eV off, or 0.43 without Cr on BN, which was 2.2 eV too low. Three more were stopped unfinished.", "properties": {"electron barrier": {"bar": "missed, with an error in a change of substrate of 0.63 eV, against a bar of 0.40 and 1.31 for predicting no change", "least_change_taken_as_resolved": "0.65 eV"}, "hole barrier": {"bar": "missed, with an error in a change of substrate of 0.80 eV, against a bar of 0.40 and 1.71 for predicting no change", "least_change_taken_as_resolved": "0.8 eV"}}, "failed": {"a barrier's change between two metals on one substrate": "an error of 0.44 eV, against a bar of 0.40 and 0.38 for predicting no change", "work of separation": "an error in a change of 1.04 J/m², against a bar of 0.45 and 0.54 for predicting no change"}}, "warnings": ["Nothing tests how far the two crystals would react in time, or whether this interface could be grown. Other faces, endings or oxygen contents can give very different values."], "caution": "Some of these results are doubtful; see the notes after them.", "substrate": {"formula": "ZrSe3", "space_group": "P2_1/m", "face": "(001)", "cells_in_the_ending": 1, "outer_planes_before_relaxing": "Se₂, Zr at 1.7 Å, Se at 2.6 Å", "on_the_relaxed_bare_face": "each element's outermost atom lies at a depth of 0.0 Å for Se and 1.6 Å for Zr", "hse06_gap_eV": 0.95, "r2scan_rvv10_gap_without_spin_orbit_coupling_eV": 0.56, "spin_orbit_coupling_included": true, "bare_ionisation_energy_eV": 5.7, "bare_electron_affinity_eV": 4.75}, "film": {"formula": "CuAu", "space_group": "P4/mmm", "face": "(101)", "cells_in_the_ending": 1, "outer_planes_before_relaxing": "CuAu, CuAu at 2.2 Å", "on_the_relaxed_bare_face": "each element's outermost atom lies at a depth of 0.0 Å for Au and 0.1 Å for Cu", "note": "The lattice lengths are the unstrained crystal's, and the bare levels the strained film's.", "bare_work_function_eV": 5.09}, "fit": "8 cells of CuAu(101) on 5 of ZrSe₃(001), with [21-2] along [120], in 101.9 Å² and 216 atoms; the film is strained by +0.2% and −2.2% in the plane and +1.2% along its normal", "values": {"electron_barrier_eV": 0.24, "hole_barrier_eV": 0.71, "work_of_separation_J_per_m2": 0.87, "shortest_distance_across_A": 2.46, "interface_dipole_eV": 0.1}, "standard_errors": {"electron_barrier_eV": 0.2, "hole_barrier_eV": 0.2, "interface_dipole_eV": 0.2}, "definitions": {"electron_barrier_eV": "The substrate's conduction edge less the Fermi level.", "hole_barrier_eV": "The Fermi level less the substrate's valence edge.", "work_of_separation_J_per_m2": "The energy to part the interface into two relaxed slabs, with the film still strained.", "shortest_distance_across_A": "The shortest distance between an atom of the substrate and one of the film.", "interface_dipole_eV": "How far joining raises the film's levels against the substrate's, from where a common vacuum level puts them.", "standard_errors": "Rough allowances for tied endings, a field in a slab, charge in r²SCAN's bands or a semimetal's gap on the k-mesh. They aren't statistical, and leave out the method's own error."}, "search": ["the learned potential PET-MAD, with D3's dispersion, relaxed 32 placings, and has a work of separation of 0.95 J/m² for this one", "ZrSe₃ ends, before relaxing and in one cell of its face, in Se₂, Zr at 1.7 Å, Se at 2.6 Å", "CuAu ends, before relaxing and in one cell of its face, in CuAu, CuAu at 2.2 Å", "CuAu's (101) is (111) on the fcc-like axes that are often used for it"], "other_endings": [], "bonding": "shortest distance across 2.46 Å (Cu–Se, the film's atom first); contacts within 1.17 times their covalent radii and 0.7 Å of both atoms' shortest: Cu–Se 6.9 per nm² at 2.46–2.77 Å, Au–Se 3.9 per nm² at 2.69–2.96 Å", "structure": {"cell_A": [[-7.522, 5.418, 0.0], [-3.761, -10.835, 0.0], [0.0, 0.0, 51.84]], "symbols": "Se Se Zr Se Se Zr Se Se Se Se Zr Se Se Zr Se Se Se Se Zr Se Se Zr Se Se Se Se Zr Se Se Zr Se Se Se Se Zr Se Se Zr Se Se Se Se Zr Se Se Zr Se Se Se Se Zr Se Se Zr Se Se Se Se Zr Se Se Zr Se Se Se Se Zr Se Se Zr Se Se Se Se Zr Se Se Zr Se Se Se Se Zr Se Se Zr Se Se Se Se Zr Se Se Zr Se Se Se Se Zr Se Se Zr Se Se Se Se Zr Se Se Zr Se Se Se Se Zr Se Se Zr Se Se Cu Au Cu Au Cu Au Cu Au Cu Au Cu Au Cu Au Cu Au Cu Au Cu Au Cu Au Cu Au Cu Au Cu Au Cu Au Cu Au Cu Au Cu Au Cu Au Cu Au Cu Au Cu Au Cu Au Cu Au Cu Au Cu Au Cu Au Cu Au Cu Au Cu Au Cu Au Cu Au Cu Au Cu Au Cu Au Cu Au Cu Au Cu Au Cu Au Cu Au Cu Au Cu Au Cu Au Cu Au Cu Au Cu Au Cu Au Cu Au", "substrate_atoms": 120, "positions_from_the_learned_potential_A": [[-6.58, -0.19, 6.51], [-6.59, -3.26, 6.54], [-4.7, -4.44, 8.16], [-4.7, -1.73, 9.14], [-6.58, -4.44, 10.14], [-6.58, -1.73, 11.13], [-4.7, -2.93, 12.73], [-4.7, -0.57, 12.79], [-6.58, -4.36, 15.97], [-6.58, -2.01, 16.02], [-4.7, -3.21, 17.63], [-4.7, -0.49, 18.6], [-6.58, -3.21, 19.62], [-6.58, -0.5, 20.59], [-4.7, -1.69, 22.19], [-4.7, -4.76, 22.25], [-6.58, -3.13, 25.43], [-6.58, -0.77, 25.49], [-4.7, -1.97, 27.09], [-4.71, -4.69, 28.14], [-6.57, -1.98, 29.07], [-6.59, -4.67, 30.13], [-4.59, -0.65, 31.65], [-4.63, -3.37, 31.64], [-10.34, -5.6, 6.51], [-6.59, 2.16, 6.54], [-4.7, 0.98, 8.16], [-8.46, -7.15, 9.14], [-6.58, 0.98, 10.14], [-6.58, 3.69, 11.13], [-4.7, 2.49, 12.73], [-8.46, -5.99, 12.79], [-6.58, 1.06, 15.97], [-6.58, 3.41, 16.02], [-4.7, 2.21, 17.63], [-8.46, -5.91, 18.6], [-6.58, 2.21, 19.62], [-10.34, -5.91, 20.59], [-8.46, -7.11, 22.19], [-4.7, 0.66, 22.25], [-6.58, 2.29, 25.43], [-6.58, 4.64, 25.49], [-8.46, -7.39, 27.09], [-4.7, 0.73, 28.08], [-6.57, 3.45, 29.05], [-6.56, 0.72, 30.07], [-8.55, -5.97, 31.65], [-4.74, 2.05, 31.62], [-2.82, -0.19, 6.51], [-2.83, -3.26, 6.54], [-8.47, 0.98, 8.16], [-0.94, -1.73, 9.14], [-2.82, -4.44, 10.14], [-2.82, -1.73, 11.13], [-8.46, 2.49, 12.73], [-0.94, -0.57, 12.79], [-2.82, -4.36, 15.97], [-2.82, -2.01, 16.02], [-8.46, 2.21, 17.63], [-0.94, -0.49, 18.6], [-2.82, -3.21, 19.62], [-2.82, -0.5, 20.59], [-0.94, -1.69, 22.19], [-8.46, 0.66, 22.25], [-2.82, -3.13, 25.43], [-2.82, -0.77, 25.49], [-0.94, -1.97, 27.09], [-8.46, 0.74, 28.11], [-2.82, -1.98, 29.05], [-2.8, -4.71, 30.1], [-0.93, -0.62, 31.53], [-8.45, 2.13, 31.57], [-6.58, -5.6, 6.51], [-6.59, -8.68, 6.54], [-4.7, -9.86, 8.16], [-4.7, -7.15, 9.14], [-2.82, 0.98, 10.14], [-6.58, -7.15, 11.13], [-4.7, -8.35, 12.73], [-4.7, -5.99, 12.79], [-2.82, 1.06, 15.97], [-6.58, -7.43, 16.02], [-4.7, -8.62, 17.63], [-4.7, -5.91, 18.6], [-6.58, -8.63, 19.62], [-6.58, -5.91, 20.59], [-4.7, -7.11, 22.19], [-0.94, 0.66, 22.25], [-6.58, -8.55, 25.43], [-6.58, -6.19, 25.49], [-4.7, -7.39, 27.09], [-4.69, -10.09, 28.09], [-6.6, -7.39, 29.07], [-2.83, 0.74, 30.05], [-4.75, -6.1, 31.65], [-4.8, -8.78, 31.67], [-2.82, -5.6, 6.51], [-10.35, -3.26, 6.54], [-8.47, -4.44, 8.16], [-8.46, -1.73, 9.14], [-10.34, -4.44, 10.14], [-2.82, -7.15, 11.13], [-8.46, -2.93, 12.73], [-8.46, -0.57, 12.79], [-10.34, -4.36, 15.97], [-2.82, -7.43, 16.02], [-8.46, -3.21, 17.63], [-8.46, -0.49, 18.6], [-10.34, -3.21, 19.62], [-2.82, -5.91, 20.59], [-8.46, -1.69, 22.19], [-8.46, -4.76, 22.25], [-10.34, -3.13, 25.43], [-2.82, -6.19, 25.49], [-8.46, -1.97, 27.09], [-8.45, -4.67, 28.13], [-2.82, -7.38, 29.08], [-10.36, -4.63, 30.08], [-8.38, -0.57, 31.67], [-8.45, -3.25, 31.65], [-9.39, -2.26, 45.22], [-3.52, -5.64, 45.33], [-4.19, -6.93, 43.08], [-9.13, -0.84, 43.0], [-9.81, -2.12, 40.81], [-3.94, -5.5, 40.81], [-4.68, -6.76, 38.55], [-9.61, -0.66, 38.62], [-2.95, -7.31, 36.46], [-4.56, -5.26, 36.32], [-5.07, -6.58, 34.03], [-2.53, -5.95, 34.28], [-5.16, -3.61, 45.22], [-6.81, -1.58, 45.33], [-7.48, -2.87, 43.08], [-4.9, -2.19, 43.0], [-5.58, -3.47, 40.81], [-7.23, -1.44, 40.81], [-7.97, -2.7, 38.55], [-5.37, -2.01, 38.61], [-6.24, -3.25, 36.46], [-7.88, -1.23, 36.31], [-8.39, -2.61, 34.03], [-5.86, -1.87, 34.29], [-8.45, 0.45, 45.22], [-2.58, -2.93, 45.33], [-3.25, -4.22, 43.08], [-8.19, 1.87, 43.0], [-8.87, 0.59, 40.81], [-3.0, -2.79, 40.81], [-3.73, -4.04, 38.55], [-8.66, 2.05, 38.61], [-2.0, -4.58, 36.44], [-3.63, -2.56, 36.28], [-4.18, -3.87, 34.01], [-1.59, -3.22, 34.21], [-4.22, -0.9, 45.22], [-5.87, 1.13, 45.33], [-6.54, -0.16, 43.08], [-3.96, 0.52, 43.0], [-4.64, -0.76, 40.81], [-6.29, 1.27, 40.81], [-7.03, 0.01, 38.55], [-4.43, 0.68, 38.62], [-5.29, -0.52, 36.43], [-6.95, 1.48, 36.28], [-7.51, 0.11, 33.99], [-4.88, 0.86, 34.25], [-7.51, 3.16, 45.22], [-1.64, -0.23, 45.33], [-2.31, -1.51, 43.08], [-7.25, 4.58, 43.0], [-7.93, 3.3, 40.81], [-2.06, -0.08, 40.81], [-2.79, -1.34, 38.52], [-7.73, 4.74, 38.62], [-1.06, -1.87, 36.42], [-2.7, 0.16, 36.24], [-3.27, -1.17, 33.99], [-0.64, -0.53, 34.2], [-3.28, 1.81, 45.22], [-8.7, -7.0, 45.33], [-5.6, 2.55, 43.08], [-6.78, -7.61, 43.0], [-3.7, 1.95, 40.81], [-9.11, -6.86, 40.81], [-6.08, 2.71, 38.54], [-7.25, -7.45, 38.62], [-4.37, 2.17, 36.45], [-5.99, 4.21, 36.31], [-6.5, 2.87, 34.09], [-7.62, -7.31, 34.3], [-10.33, -4.97, 45.22], [-4.46, -8.35, 45.33], [-5.13, -9.64, 43.08], [-10.07, -3.54, 43.0], [-10.75, -4.82, 40.81], [-4.88, -8.21, 40.81], [-5.62, -9.48, 38.53], [-10.55, -3.38, 38.62], [-3.91, -10.05, 36.43], [-5.51, -7.97, 36.3], [-2.2, 1.56, 33.98], [-3.39, -8.66, 34.27], [-6.1, -6.32, 45.22], [-7.76, -4.29, 45.33], [-8.42, -5.58, 43.08], [-5.84, -4.9, 43.0], [-6.52, -6.18, 40.81], [-8.17, -4.15, 40.81], [-8.9, -5.41, 38.55], [-6.31, -4.73, 38.63], [-7.17, -5.95, 36.47], [-8.83, -3.94, 36.31], [-9.3, -5.34, 33.98], [-6.73, -4.6, 34.29]], "relaxed_positions_A": [[-6.58, -0.19, 6.51], [-6.59, -3.26, 6.54], [-4.7, -4.44, 8.16], [-4.7, -1.73, 9.14], [-6.58, -4.44, 10.14], [-6.58, -1.73, 11.13], [-4.7, -2.93, 12.73], [-4.7, -0.57, 12.79], [-6.58, -4.36, 15.97], [-6.58, -2.01, 16.02], [-4.7, -3.21, 17.63], [-4.7, -0.49, 18.6], [-6.58, -3.21, 19.62], [-6.58, -0.5, 20.59], [-4.7, -1.69, 22.19], [-4.7, -4.76, 22.25], [-6.58, -3.13, 25.43], [-6.58, -0.77, 25.49], [-4.7, -1.97, 27.09], [-4.7, -4.69, 28.11], [-6.58, -1.98, 29.07], [-6.59, -4.68, 30.11], [-4.62, -0.69, 31.63], [-4.65, -3.37, 31.62], [-10.34, -5.6, 6.51], [-6.59, 2.16, 6.54], [-4.7, 0.98, 8.16], [-8.46, -7.15, 9.14], [-6.58, 0.98, 10.14], [-6.58, 3.69, 11.13], [-4.7, 2.49, 12.73], [-8.46, -5.99, 12.79], [-6.58, 1.06, 15.97], [-6.58, 3.41, 16.02], [-4.7, 2.21, 17.63], [-8.46, -5.91, 18.6], [-6.58, 2.21, 19.62], [-10.34, -5.91, 20.59], [-8.46, -7.11, 22.19], [-4.7, 0.66, 22.25], [-6.58, 2.29, 25.43], [-6.58, 4.64, 25.49], [-8.46, -7.39, 27.09], [-4.71, 0.73, 28.08], [-6.58, 3.45, 29.05], [-6.56, 0.72, 30.09], [-8.53, -5.99, 31.64], [-4.73, 2.09, 31.6], [-2.82, -0.19, 6.51], [-2.83, -3.26, 6.54], [-8.47, 0.98, 8.16], [-0.94, -1.73, 9.14], [-2.82, -4.44, 10.14], [-2.82, -1.73, 11.13], [-8.46, 2.49, 12.73], [-0.94, -0.57, 12.79], [-2.82, -4.36, 15.97], [-2.82, -2.01, 16.02], [-8.46, 2.21, 17.63], [-0.94, -0.49, 18.6], [-2.82, -3.21, 19.62], [-2.82, -0.5, 20.59], [-0.94, -1.69, 22.19], [-8.46, 0.66, 22.25], [-2.82, -3.13, 25.43], [-2.82, -0.77, 25.49], [-0.94, -1.97, 27.09], [-8.45, 0.74, 28.1], [-2.82, -1.98, 29.05], [-2.8, -4.7, 30.09], [-0.93, -0.63, 31.55], [-8.46, 2.13, 31.56], [-6.58, -5.6, 6.51], [-6.59, -8.68, 6.54], [-4.7, -9.86, 8.16], [-4.7, -7.15, 9.14], [-2.82, 0.98, 10.14], [-6.58, -7.15, 11.13], [-4.7, -8.35, 12.73], [-4.7, -5.99, 12.79], [-2.82, 1.06, 15.97], [-6.58, -7.43, 16.02], [-4.7, -8.62, 17.63], [-4.7, -5.91, 18.6], [-6.58, -8.63, 19.62], [-6.58, -5.91, 20.59], [-4.7, -7.11, 22.19], [-0.94, 0.66, 22.25], [-6.58, -8.55, 25.43], [-6.58, -6.19, 25.49], [-4.7, -7.39, 27.09], [-4.71, -10.09, 28.09], [-6.59, -7.39, 29.07], [-2.84, 0.73, 30.07], [-4.74, -6.06, 31.63], [-4.77, -8.77, 31.65], [-2.82, -5.6, 6.51], [-10.35, -3.26, 6.54], [-8.47, -4.44, 8.16], [-8.46, -1.73, 9.14], [-10.34, -4.44, 10.14], [-2.82, -7.15, 11.13], [-8.46, -2.93, 12.73], [-8.46, -0.57, 12.79], [-10.34, -4.36, 15.97], [-2.82, -7.43, 16.02], [-8.46, -3.21, 17.63], [-8.46, -0.49, 18.6], [-10.34, -3.21, 19.62], [-2.82, -5.91, 20.59], [-8.46, -1.69, 22.19], [-8.46, -4.76, 22.25], [-10.34, -3.13, 25.43], [-2.82, -6.19, 25.49], [-8.46, -1.97, 27.09], [-8.46, -4.67, 28.11], [-2.82, -7.39, 29.07], [-10.37, -4.66, 30.08], [-8.41, -0.59, 31.65], [-8.45, -3.3, 31.64], [-9.37, -2.24, 45.27], [-3.51, -5.62, 45.37], [-4.17, -6.91, 43.12], [-9.11, -0.81, 43.05], [-9.8, -2.09, 40.86], [-3.92, -5.48, 40.86], [-4.66, -6.76, 38.55], [-9.6, -0.65, 38.64], [-2.96, -7.31, 36.48], [-4.57, -5.26, 36.31], [-5.06, -6.57, 34.02], [-2.52, -5.95, 34.29], [-5.14, -3.59, 45.27], [-6.8, -1.56, 45.37], [-7.46, -2.84, 43.12], [-4.88, -2.17, 43.05], [-5.56, -3.45, 40.86], [-7.21, -1.42, 40.86], [-7.95, -2.69, 38.56], [-5.35, -2.0, 38.64], [-6.25, -3.24, 36.52], [-7.89, -1.21, 36.3], [-8.4, -2.61, 34.02], [-5.85, -1.87, 34.33], [-8.43, 0.47, 45.27], [-2.57, -2.91, 45.37], [-3.23, -4.2, 43.12], [-8.17, 1.9, 43.05], [-8.85, 0.62, 40.86], [-2.98, -2.77, 40.86], [-3.72, -4.03, 38.56], [-8.65, 2.05, 38.64], [-2.01, -4.57, 36.46], [-3.65, -2.55, 36.27], [-4.18, -3.86, 33.98], [-1.58, -3.23, 34.22], [-4.2, -0.88, 45.27], [-5.86, 1.15, 45.37], [-6.52, -0.14, 43.12], [-3.94, 0.54, 43.05], [-4.62, -0.74, 40.86], [-6.27, 1.29, 40.86], [-7.01, 0.02, 38.56], [-4.41, 0.69, 38.65], [-5.29, -0.49, 36.47], [-6.96, 1.48, 36.27], [-7.5, 0.11, 33.95], [-4.87, 0.87, 34.23], [-7.49, 3.18, 45.27], [-1.63, -0.2, 45.37], [-2.29, -1.49, 43.12], [-7.23, 4.6, 43.05], [-7.91, 3.33, 40.86], [-2.04, -0.06, 40.86], [-2.77, -1.33, 38.54], [-7.71, 4.75, 38.65], [-1.07, -1.88, 36.45], [-2.71, 0.16, 36.23], [-3.28, -1.18, 34.0], [-0.64, -0.53, 34.22], [-3.26, 1.83, 45.27], [-8.68, -6.98, 45.37], [-5.58, 2.57, 43.12], [-6.76, -7.59, 43.05], [-3.68, 1.97, 40.86], [-9.09, -6.83, 40.86], [-6.07, 2.71, 38.55], [-7.24, -7.44, 38.66], [-4.39, 2.16, 36.49], [-6.0, 4.22, 36.31], [-6.5, 2.89, 34.1], [-7.62, -7.29, 34.33], [-10.31, -4.94, 45.27], [-4.45, -8.33, 45.37], [-5.11, -9.62, 43.12], [-10.05, -3.52, 43.05], [-10.74, -4.8, 40.86], [-4.86, -8.19, 40.86], [-5.6, -9.47, 38.54], [-10.54, -3.38, 38.65], [-3.92, -10.03, 36.46], [-5.53, -7.97, 36.29], [-2.22, 1.56, 33.95], [-3.42, -8.66, 34.28], [-6.08, -6.3, 45.27], [-7.74, -4.27, 45.37], [-8.4, -5.55, 43.12], [-5.82, -4.88, 43.05], [-6.5, -6.16, 40.86], [-8.15, -4.12, 40.86], [-8.88, -5.4, 38.57], [-6.29, -4.72, 38.67], [-7.18, -5.93, 36.53], [-8.84, -3.93, 36.3], [-9.3, -5.33, 33.96], [-6.73, -4.59, 34.33]], "largest_force_eV_per_A": 0.01}, "notes_on_the_results": {"known_limit": "Against measurements of liquid metals on crystals with a gap, this method's works of separation did worse than predicting no change. They are those of ideal, clean faces, and can be many times the measured ones, above all on diamond, SiC and nitrides. ", "warnings": ["The Fermi level has reached r²SCAN's own conduction band, whose carriers hold it back, so the barriers are less sure. The edges are read just behind the relaxed atoms.", "The calculated cell of CuAu differs in shape from its measured one by over 5%, so the fit and the strains may not be the real crystal's."]}, "run_times": ["structure search with the learned potential PET-MAD and D3 (216 atoms): 205 s on 16 vCPUs (Intel Xeon).", "r²SCAN+rVV10 potentials and edges of a bulk crystal in our DFT code (8 atoms): 10 s on 16 vCPUs (AMD EPYC).", "HSE06 band edges of a bulk crystal in our DFT code (8 atoms): 9 s on 16 vCPUs (AMD EPYC).", "r²SCAN+rVV10 relaxation of a slab in our DFT code, 3 runs (96 to 216 atoms): 253 to 1,081 s each on 16 vCPUs (Intel Xeon).", "r²SCAN+rVV10 single point of a slab in our DFT code (216 atoms): 714 s on 60 vCPUs (Intel Xeon).", "r²SCAN+rVV10 single point of a slab in our DFT code, 2 runs (96 to 120 atoms): 253 to 525 s each on 16 vCPUs (Intel Xeon)."]}